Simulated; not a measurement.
{"formula": "Ba2CrO4", "space_group": "Pnma", "property": "orbital make-up of the electronic states", "method": {"name": "r²SCAN+U (U = 1 eV on Cr), with Löwdin's projections of the states", "program": "our DFT code", "known_error": "In our tests on eleven compounds of Cr to Ni, VASP's U, which acts on other orbitals than our DFT code's, gave the d states 1 to 9 points more of the valence edge, in one made the lowest empty state another band's, and moved the d states' centre up by up to 0.4 eV and the anion's p down by up to 0.6 in the five where those were compared, while another choice of orbitals often changes a share by 10 to 60% of itself."}, "notes": ["Our DFT code projects the states on free atoms' orbitals, made orthogonal by Löwdin's method, and our own script averages over energy, so counts and shares are approximate.", "A shell's centre is the mean energy of the middle 80% of its filled states, over all its element's atoms, and its marks are the means around their 10% and 90% points. Its count includes its share of the bonds, so a formally empty shell has one too.", "What a shell has below the lowest energy that is counted, as in the 2s bands of N, O and F, is left out, so its count can be short.", "Energies are from the valence-band top, and states are counted down to −12 eV, or −17 for Ba 5p. A shell may have gaps between its marks, so its centre is a mean and needn't be a level. Weight in a distant band can pull a mark far out, and the centre too.", "The U lowers the filled states of the shell that it acts on and raises the empty ones, so these figures depend on its size.", "The shares of the highest filled and the lowest empty state are means over any states that are degenerate with them. Those within 0.3 eV can differ, since a flatter band nearby can outweigh that state.", "The rest of the states lies in shells that aren't named, such as most elements' outer s, or in no orbital, as between the atoms. Most metals' empty p shells aren't projected on, so their neighbours' counts and shares take in part of that weight.", "The empty d shell of Ba is projected on for the shares, and not for the counts.", "The d shell of Ba is wide enough to take in part of the neighbours' states, so its weight in the filled states can be too high.", "These states are calculated without spin–orbit coupling, which would split Ba 5p.", "The remaining notes are on the crystal's structure and ground state.", "In our tests on oxides, the gap in r²SCAN with a U missed measured ones by 0.5 eV on average, and was about as often too wide as too narrow.", "r²SCAN+U can choose the wrong magnetic order, or give one to a crystal that really has none."], "caution": "The crystal's structure or ground state is in some doubt; see the notes after the results.", "values": {"filled_shells": {"Ba 5p": {"electrons_per_atom": 5.9, "centre_eV": -12.47, "lower_mark_eV": -12.9, "upper_mark_eV": -11.5}, "Cr 3d": {"electrons_per_atom": 4.0, "centre_eV": -3.72, "lower_mark_eV": -5.2, "upper_mark_eV": -0.2}, "O 2p": {"electrons_per_atom": 5.0, "centre_eV": -3.59, "lower_mark_eV": -4.8, "upper_mark_eV": -2.2}}, "shares_within_0.3_eV_of_the_valence_band_top_percent": {"Cr 3d": 49, "O 2p": 42, "Ba 5d": 5, "the rest": 4}, "shares_within_0.3_eV_of_the_conduction_band_bottom_percent": {"Cr 3d": 52, "O 2p": 25, "Ba 5d": 14, "the rest": 9}, "shares_of_the_highest_filled_state_percent": {"Cr 3d": 48, "O 2p": 45, "Ba 5d": 3, "the rest": 3}, "shares_of_the_lowest_empty_state_percent": {"Cr 3d": 46, "Ba 5d": 22, "O 2p": 22, "the rest": 10}, "other_spins_edge_below_the_valence_band_top_eV": 0.06, "other_spins_edge_above_the_conduction_band_bottom_eV": 0.19, "top_and_bottom_have_opposite_spins": false}, "structure": {"cell": {"a": 7.637, "b": 5.9, "c": 10.526}, "sites": [["Ba", "4c", 0.0059, 0.25, 0.1961], ["Ba", "4c", 0.3494, 0.25, 0.9262], ["Cr", "4c", 0.2816, 0.25, 0.5783], ["O", "4c", 0.0107, 0.25, 0.9197], ["O", "4c", 0.1888, 0.25, 0.4217], ["O", "8d", 0.1915, 0.0046, 0.648]], "relaxed_in": "r²SCAN+U (U = 1 eV on Cr)", "starting_structure": "a calculated one from the Materials Project"}, "ground_state": {"method": "r²SCAN+U", "program": "our DFT code", "energy_above_hull_meV_per_atom": 0, "magnetic_order": "ferrimagnetic", "kind_of_order_is_decided_in_this_method": false}, "notes_on_the_results": {"notes": ["The highest energy at which Ba 5p holds most of the states is −11.91 eV, and the next band begins 6.40 eV above that.", "The remaining notes are on the crystal's structure and ground state.", "The magnetic order is undecided, since the lowest states are too close to rank with confidence.", "The gap depends on the order: in r²SCAN+U and on the same k-points, another state, with opposed spins and no net moment, has a gap that is 0.08 eV wider.", "The electrons with a U may settle in several states, and this is the lowest that a search found in this cell."]}, "run_times": {"this_property": ["Our DFT code, r²SCAN+U single point with density of states, 2 runs (28 atoms, 60 k-points, 480-point k-mesh for the density of states, spin-polarised): 9.7 to 11 min each on 16 vCPUs (AMD EPYC).", "Of these, the runs added for the analysis of the shells (methods run: r²SCAN+U) used 2.6 vCPU-hours.", "Of these, the runs added for the analysis of the band edges (methods run: r²SCAN+U) used 2.9 vCPU-hours.", "A calculation may also rest on runs that weren't added for it."]}}